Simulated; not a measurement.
{"formula": "Cu2InGaS4", "space_group": "I-4", "property": "point defect", "of": {"defect": "S vacancy"}, "method": {"name": "HSE06 supercell at one k-point, with the atoms held where r²SCAN left them after a search in PBEsol, and corrected for its size", "program": "VASP 6.6.1, with our DFT code for the band gap and the permittivities, and pydefect 0.10.1 for the correction", "known_error": "Seven anion vacancies' levels were 0.5 eV from measured ones on average."}, "notes": ["Charges from +2 to −2 were calculated, in a supercell of 48 atoms whose images lie 10.1 Å apart. There, at one mean-value k-point, away from Γ, VASP relaxed twelve defect structures with PBEsol, and then, with r²SCAN, the best at each charge that the defect held. A relaxation stops, often at its first step in the second functional, once it is predicted to gain under 4 meV more in the first or 8 meV in the second, and that gain is counted. One that runs out of steps may have up to 50 meV left. The size correction (after Kumagai and Oba) uses a static permittivity of 10.3 to 10.9 by axis.", "The remaining notes are on the crystal's structure and ground state.", "r²SCAN puts Cu's and Ag's filled d levels too high, so such a compound's gap is typically 0.6 to 1.1 eV too narrow, and can close."], "structure": {"cell": {"a": 5.416, "c": 10.839}, "sites": [["Cu", "2a", 0, 0, 0], ["Cu", "2c", 0, 0.5, 0.25], ["In", "2b", 0, 0, 0.5], ["Ga", "2d", 0, 0.5, 0.75], ["S", "8g", 0.2342, 0.2363, 0.8685]], "relaxed_in": "r²SCAN", "starting_structure": "a calculated one from the Open Quantum Materials Database"}, "values": {"host_band_gap_eV": 1.67, "stable_charges": [0], "transition_levels": []}, "ground_state": {"method": "r²SCAN", "program": "our DFT code", "energy_above_hull_meV_per_atom": 4, "magnetic_order": "none"}, "notes_on_the_results": {"notes": ["VASP then ran HSE06 on three of the defect's structures and on the perfect cell, with the atoms held. Those are the states that were stable in r²SCAN or might become so, and the hybrid hasn't tested any other charge. The valence-band top is the perfect cell's highest level, moved by r²SCAN's step from its k-point to the true top, and the gap of 1.7 eV is HSE06's by our DFT code.", "The defect is neutral at every Fermi level, with no level found in the gap. No positive state was found to be stable in the gap. No negative state was found to be stable in the gap (though the crossing (0/−1) lies only 0.15 eV inside the conduction band).", "Counting from the valence-band top, the study from r²SCAN's energies, in the same gap, has no level in the gap.", "At a charge of 0, its 2 nearest Cu (at first 2.31 Å away) move about 0.5 Å outwards, its nearest Ga (at first 2.30 Å away) moves about 0.25 Å inwards, and its nearest In (at first 2.48 Å away) moves about 0.65 Å inwards."]}, "run_times": {"this_property": ["Our DFT code, r²SCAN single point (8 atoms, 75 k-points): 11 s on 4 vCPUs (AMD EPYC).", "Our DFT code, HSE06 single point (8 atoms, 5×5×5 k-mesh): 37 s on 16 vCPUs (AMD EPYC).", "Our DFT code, r²SCAN single point with band energies (8 atoms, 128 k-points, bands at 4 k-points): 14 s on 4 vCPUs (AMD EPYC).", "Our DFT code, r²SCAN DFPT Γ-point phonons, permittivity and Born charges with their ground state (8 atoms, 245 k-points, further k-points of its own for the field's response): 67 s on 16 vCPUs (AMD EPYC).", "pydefect, finite-size charge corrections, 13 runs: 3 to 4 s each on 4 vCPUs (AMD EPYC), summing to 41 s.", "Its runs, timed or not, include those on the perfect crystal, and the semilocal search for the defect's structures."]}}